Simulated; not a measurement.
{"formula": "KInCl2", "space_group": "P4/mmm", "property": "band gap", "method": {"name": "HSE06, without phonons or spin–orbit coupling, but for the values that name the coupling", "program": "dft", "known_error": "In our tests on 31 oxides and halides of Zn, Cd, Ga, In, Ge, Sn or Sb, HSE06's gap was nearly always narrower than the measured one, by 0.55 eV on average."}, "caution": "The crystal's structure or ground state is in some doubt; see the notes after the results.", "values": {"band_gap_eV": 2.21, "gap_type": "direct", "valence_top_at": "R", "conduction_bottom_at": "R", "least_direct_gap_eV": 2.21, "band_gap_with_spin_orbit_eV": 2.17}, "structure": {"cell": {"a": 4.44, "c": 6.266}, "sites": [["K", "1a", 0, 0, 0], ["In", "1d", 0.5, 0.5, 0.5], ["Cl", "1b", 0, 0, 0.5], ["Cl", "1c", 0.5, 0.5, 0]], "relaxed_in": "r²SCAN+rVV10", "starting_structure": "a calculated one from the Alexandria database"}, "ground_state": {"method": "r²SCAN+rVV10", "program": "dft", "energy_above_hull_meV_per_atom": 76, "band_gap_eV": 1.75, "magnetic_order": "none"}, "notes_on_the_results": {"notes": ["The gap with spin–orbit coupling is HSE06's, less the 0.04 eV that the coupling takes from the gap in r²SCAN on this structure.", "The remaining notes are on the crystal's structure and ground state.", "Another structure of this formula, one from Alexandria in space group P4/nmm, lies 9 meV per atom below the crystal."]}, "run_times": {"this_property": ["HSE06 single point with band energies (4 atoms, 72 k-points, bands at 2 k-points): 10 s on 16 vCPUs (Intel Xeon).", "r²SCAN single point, 2 runs (4 atoms): 6 s (72 k-points) and 8 s (294 k-points) on 4 vCPUs (Intel Xeon).", "r²SCAN single point with band energies, 2 runs (4 atoms, 72 k-points): 5 s (bands at 14 k-points) and 9 s (bands at 64 k-points) on 4 vCPUs (Intel Xeon).", "r²SCAN+SOC single point with band energies (4 atoms, 72 k-points, with a search for the band edges over many further k-points): 5 s on 16 vCPUs (Intel Xeon).", "Together these used 5.9 vCPU-minutes.", "Of these, the runs added for a study of the band edges with spin–orbit coupling (methods run: r²SCAN, r²SCAN+SOC) used 3.2 vCPU-minutes.", "A calculation may also rest on runs that weren't added for it."]}}